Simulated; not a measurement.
{"formula": "AgHg3As2Cl3", "space_group": "C2/c", "property": "orbital make-up of the electronic states", "method": {"name": "r²SCAN+rVV10, with Löwdin's projections of the states", "program": "our DFT code", "known_error": "In our tests on 61 crystals, our DFT code and VASP agreed within 0.05 eV on a centre and 1 point on a share nine times in ten, but another choice of orbitals often changes a share by 10 to 60% of itself, and typically moves a centre by 0.1 eV, or by 0.3 for an early metal's d and 0.7 for a metal's p."}, "notes": ["Our DFT code projects the states on free atoms' orbitals, made orthogonal by Löwdin's method, and our own script averages over energy, so counts and shares are approximate.", "A shell's centre is the mean energy of the middle 80% of its filled states, over all its element's atoms, and its marks are the means around their 10% and 90% points. Its count includes its share of the bonds, so a formally empty shell has one too.", "Energies are from the valence-band top, and states are counted down to −12 eV, or −17 for Hg 5d, As 4s, As 4p and Cl 3p. A shell may have gaps between its marks, so its centre is a mean and needn't be a level. Weight in a distant band can pull a mark far out, and the centre too.", "The shares of the highest filled and the lowest empty state are means over any states that are degenerate with them. Those within 0.3 eV can differ, since a flatter band nearby can outweigh that state.", "These states are calculated without spin–orbit coupling, which would split Hg 5d.", "The remaining notes are on the crystal's structure and ground state.", "r²SCAN+rVV10 puts Cu's and Ag's filled d levels too high, so such a compound's gap is typically 1 to 2 eV too narrow, and can close."], "caution": "Some of these results are doubtful; see the notes after them.", "values": {"filled_shells": {"Ag 4d": {"electrons_per_atom": 9.9, "centre_eV": -1.84, "lower_mark_eV": -3.3, "upper_mark_eV": -0.5}, "Hg 5d": {"electrons_per_atom": 9.9, "centre_eV": -6.13, "lower_mark_eV": -6.9, "upper_mark_eV": -5.3}, "As 4s": {"electrons_per_atom": 1.7, "centre_eV": -10.87, "lower_mark_eV": -12.6, "upper_mark_eV": -4.9}, "As 4p": {"electrons_per_atom": 3.8, "centre_eV": null, "lower_mark_eV": null, "upper_mark_eV": -0.6}, "Cl 3p": {"electrons_per_atom": 5.7, "centre_eV": -2.24, "lower_mark_eV": -4.1, "upper_mark_eV": -0.6}}, "shares_within_0.3_eV_of_the_valence_band_top_percent": {"Cl 3p": 44, "Ag 4d": 37, "As 4p": 12, "Hg 5d": 2, "the rest": 5}, "shares_within_0.3_eV_of_the_conduction_band_bottom_percent": {"As 4s": 23, "As 4p": 21, "Cl 3p": 6, "Hg 5d": 3, "the rest": 47}, "shares_of_the_highest_filled_state_percent": {"Cl 3p": 48, "Ag 4d": 46, "As 4p": 1, "the rest": 4}, "shares_of_the_lowest_empty_state_percent": {"As 4s": 25, "As 4p": 21, "Cl 3p": 4, "Hg 5d": 3, "the rest": 47}}, "structure": {"cell": {"a": 24.514, "b": 9.201, "c": 14.791, "beta": 123.91}, "sites": [["Ag", "4e", 0, 0.1407, 0.25], ["Ag", "8f", 0.17, 0.7193, 0.2739], ["Hg", "4a", 0, 0, 0], ["Hg", "4b", 0, 0.5, 0], ["Hg", "4e", 0, 0.689, 0.25], ["Hg", "8f", 0.1662, 0.0008, 0.5011], ["Hg", "8f", 0.1661, 0.209, 0.2488], ["Hg", "8f", 0.1692, 0.5016, 0.0046], ["As", "8f", 0.0673, 0.3643, 0.9501], ["As", "8f", 0.1001, 0.1431, 0.051], ["As", "8f", 0.2307, 0.1424, 0.4467], ["Cl", "4c", 0.25, 0.25, 0], ["Cl", "8f", 0.0624, 0.2444, 0.4391], ["Cl", "8f", 0.0769, 0.0782, 0.7486], ["Cl", "8f", 0.1131, 0.4861, 0.2515], ["Cl", "8f", 0.2366, 0.1116, 0.742]], "relaxed_in": "r²SCAN+rVV10", "starting_structure": "a measured one from the Crystallography Open Database"}, "ground_state": {"method": "r²SCAN+rVV10", "program": "our DFT code", "energy_above_hull_meV_per_atom": 0, "magnetic_order": "none"}, "notes_on_the_results": {"notes": ["Part of As 4p lies far down, among the s bands, which pull its lower mark down to −7.3 eV, and can pull its centre too, which comes out at −2.85 eV, so neither is given as a value.", "The rest of the states lies in shells that aren't named, such as most elements' outer s, or in no orbital, as between the atoms. At the conduction-band bottom it is so large that the named shells are a poor description. Most metals' empty p shells aren't projected on, so their neighbours' counts and shares take in part of that weight."]}, "run_times": {"this_property": ["Our DFT code, r²SCAN+rVV10 single point with density of states (54 atoms, 4×4×4 k-mesh, 7×7×7 k-mesh for the density of states): 20 min on 16 vCPUs (Intel Xeon)."]}}